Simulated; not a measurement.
{"formula": "CaYAg", "space_group": "I4mm", "property": "plasma frequency and Fermi velocity", "method": {"name": "r²SCAN", "program": "The DFT code and BoltzTraP2 26.3.1", "known_error": "In our tests on 28 metals, its plasma frequencies missed the measured ones by 13% in the median and were mostly too high, most of all in the magnets Fe and FeSn, at 1.7 and 2.6 times the measured."}, "notes": ["BoltzTraP2 interpolated the bands from 348 irreducible k-points. The sums over the Fermi surface are at 300 K, without spin–orbit coupling, averaged over magnetic domains. The plasma frequency is Drude's, unscreened. All electrons are taken to have one mean free path λ, which isn't calculated. Correlations that make electrons heavier are left out.", "These are the figures of the magnetic order that is given, and can change much with that order."], "values": {"plasma_frequency_eV": 3.14, "rms_fermi_velocity_1e5_m_per_s": 3.98, "resistivity_times_mean_free_path_1e-16_ohm_m2": 21.6, "lowest_plasma_frequency_eV": 2.71, "highest_plasma_frequency_eV": 3.33, "resistivity_times_mean_free_path_along_best_axis_1e-16_ohm_m2": 19.7, "resistivity_times_mean_free_path_along_worst_axis_1e-16_ohm_m2": 26.7}, "structure": {"cell": {"a": 3.65, "c": 13.143}, "sites": [["Ca", "2a", 0, 0, 0], ["Y", "2a", 0, 0, 0.2733], ["Ag", "2a", 0, 0, 0.6496]], "relaxed_in": "r²SCAN", "starting_structure": "a calculated one from the Alexandria database"}, "ground_state": {"method": "r²SCAN", "program": "dft", "energy_above_hull_meV_per_atom": 69, "magnetic_order": "antiferromagnetic"}, "notes_on_the_results": {"notes": ["The plasma frequency is 3.33 eV in the ab plane and 2.71 along c, with a root mean square of 3.14. On their own k-mesh, these sums have 0.69 states per eV and atom at the Fermi level.", "The resistivity times λ is 19.7 × 10⁻¹⁶ Ω m² in the ab plane and 26.7 along c, with a harmonic mean of 21.6.", "The remaining notes are on the crystal's structure and ground state.", "Each spin is spread over several atoms or lies between them. The spin density's absolute value adds up to 0.52 μB per formula unit, and the moments within atomic spheres, without their signs, to 0.06. The state that counts as parallel spins has a net moment of 0.41 μB per formula unit. DFT often gives a metal weak moments that the real one lacks, so this one's may not be real."]}, "run_times": {"this_property": ["r²SCAN single point with band energies, 3 runs (6 atoms, 1,600 k-points, spin-polarised): from 69 s (bands at 348 k-points) to 3.1 min (bands at 320 k-points) on 16 vCPUs (Intel Xeon), summing to 5.5 min.", "BoltzTraP2, band interpolation and Boltzmann transport, 2 runs (6 atoms, 10 bands): 10 s (148 irreducible k-points) and 11 s (348 irreducible k-points) on 16 vCPUs (AMD EPYC).", "Together these used 94 vCPU-minutes."]}}